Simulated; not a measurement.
{"formula": "AgBi2F12", "space_group": "P-1", "property": "Bader charges", "method": {"name": "r²SCAN+rVV10, with Bader's analysis of the density", "program": "our DFT code", "known_error": "In our tests on over 100 crystals, our DFT code's and VASP's mean charges of an element differed by 0.01 e in the median, and by about 0.3 e at most, in perchlorates, where our DFT code's match a calculation with all the electrons."}, "notes": ["Sites are numbered by element in the order of the structure's list, and are given only where an element's atoms differ by 0.05 e or more.", "A Bader charge is not an oxidation state: in a salt it's usually smaller, and in an alloy it also counts how the atoms share the space.", "Our own script averages the atoms' charges, and gives any maximum of the density on a bond between two like atoms of a non-metal or metalloid to those atoms.", "The values leave out spin–orbit coupling.", "The remaining notes are on the crystal's structure and ground state.", "Without a U, the gap in r²SCAN+rVV10 of a compound with moments on an open d shell can be several times too narrow.", "r²SCAN+rVV10 can choose the wrong magnetic order, or give one to a crystal that really has none."], "values": {"mean_charges_e": {"Ag": 1.38, "Bi": 2.99, "F": -0.61}, "charges_of_unlike_sites_e": {"F1": -0.59, "F2": -0.61, "F3": -0.64, "F4": -0.62, "F5": -0.59, "F6": -0.64}, "mean_basin_volumes_Å3": {"Ag": 14.7, "Bi": 11.8, "F": 14.6}}, "structure": {"cell": {"a": 5.022, "b": 5.487, "c": 8.683, "alpha": 76.92, "beta": 89.77, "gamma": 66.97}, "sites": [["Ag", "1a", 0, 0, 0], ["Bi", "2i", 0.2297, 0.5286, 0.719], ["F", "2i", 0.1843, 0.2378, 0.2784], ["F", "2i", 0.1663, 0.2659, 0.6169], ["F", "2i", 0.1941, 0.2817, 0.9347], ["F", "2i", 0.2968, 0.7497, 0.8711], ["F", "2i", 0.3142, 0.7602, 0.5342], ["F", "2i", 0.3459, 0.7023, 0.2204]], "relaxed_in": "r²SCAN+rVV10", "starting_structure": "a measured one from the Crystallography Open Database"}, "ground_state": {"method": "r²SCAN+rVV10", "program": "our DFT code", "energy_above_hull_meV_per_atom": 0, "magnetic_order": "antiferromagnetic"}, "notes_on_the_results": {"notes": ["The remaining notes are on the crystal's structure and ground state.", "Its volume ends 6% smaller than in the measured structure from which it began. The calculation leaves out thermal and zero-point expansion."]}, "run_times": {"this_property": ["Our DFT code, r²SCAN+rVV10 single point with Bader charges (30 atoms, 96 k-points, spin-polarised): 28 s on 16 vCPUs (AMD EPYC)."]}}